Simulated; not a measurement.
{"formula": "C16H10N4", "space_group": "P-1", "property": "refractive index and optical absorption", "method": {"name": "r²SCAN+rVV10 by independent particles, moved to HSE06's gap, without excitons, local fields, phonons or spin–orbit coupling", "program": "dft", "known_error": "In our tests on three crystals of molecules or rare-gas atoms the refractive index was 6 to 9% too high, partly because their relaxed cells are denser than the measured ones."}, "notes": ["Local fields, which are strong in a molecule or a molecular ion, would lower the index most along its bonds, and can halve the birefringence.", "The onsets rest on HSE06's gap, which is too narrow in such crystals, and leave out excitons, which lower a real edge and so take back much of that error, or reverse it. In our two tests, that gap lay 0.3 and 0.4 eV above the measured edge of absorption.", "Coordinates of k are in the reciprocal axes of the conventional cell."], "caution": "The crystal's structure or ground state is in some doubt; see the notes after the results.", "values": {"refractive_index_at_long_wavelengths": 2.06, "electronic_permittivity": 4.23, "refractive_index_at_589_nm": 2.24, "refractive_index_at_589_nm_by_polarisation": {"at 31° from a": 1.57, "at 46° from c": 2.16, "at 44° from c": 2.82}, "birefringence_at_long_wavelengths": 0.956, "birefringence_at_589_nm": 1.25, "abbe_number": null, "onset_of_direct_absorption_at_1_per_μm_eV": 2.55, "onset_above_band_gap_eV": 0.02, "onset_of_direct_absorption_at_10_per_μm_eV": 3.07, "direct_absorption_at_589_nm_per_μm": 0, "efficiency_of_an_ideal_solar_cell_0.5_μm_thick_by_direct_absorption_percent": 11.2}, "structure": {"cell": {"a": 3.793, "b": 8.28, "c": 9.179, "alpha": 99.14, "beta": 89.8, "gamma": 103.14}, "sites": [["C", "2i", 0.012, 0.0182, 0.1516], ["C", "2i", 0.2181, 0.1255, 0.935], ["C", "2i", 0.2322, 0.1446, 0.0887], ["C", "2i", 0.271, 0.1401, 0.6885], ["C", "2i", 0.2487, 0.5618, 0.2908], ["C", "2i", 0.399, 0.2269, 0.8318], ["C", "2i", 0.3543, 0.6199, 0.1595], ["C", "2i", 0.3897, 0.6584, 0.425], ["H", "2i", 0.1262, 0.082, 0.3884], ["H", "2i", 0.0567, 0.4427, 0.2895], ["H", "2i", 0.2486, 0.5467, 0.0538], ["H", "2i", 0.308, 0.6142, 0.5278], ["H", "2i", 0.4103, 0.2519, 0.1551], ["N", "2i", 0.0291, 0.9939, 0.7001], ["N", "2i", 0.371, 0.1935, 0.562]], "relaxed_in": "r²SCAN+rVV10", "starting_structure": "a measured one from the Crystallography Open Database"}, "ground_state": {"method": "r²SCAN+rVV10", "program": "dft", "energy_above_hull_meV_per_atom": 167, "magnetic_order": "none"}, "notes_on_the_results": {"notes": ["Every transition is moved up by 0.60 eV, which makes the least direct gap 2.53 eV, as in HSE06. That is also its band gap.", "The transition across r²SCAN+rVV10's least direct gap, at the zone-boundary point k = (0, 0.5, 0), is weak: its Kane energy 2|p|²/m is 0.24 eV, as a mean over polarisations. The first transition at that point whose mean Kane energy is 1 eV or more lies 0.83 eV higher.", "Some polarisation reaches 1 per μm at 2.53 eV, and at 3.41 eV all of them do, a spread of 0.88 eV. The first polarisation lies at 41° from a and the last at 33° from a, 73° apart.", "Up to 10 eV, the mean ε₂, smoothed by 0.1 eV, has 6 peaks, of which the lowest in energy and the most prominent are 9.5 at 3.6 eV, 4.8 at 4.4 eV, 3.6 at 4.9 eV and 3.6 at 6.0 eV.", "The mean index rises by 0.2816 from 656 to 486 nm, for an Abbe number of 4.4, which doesn't count, since the crystal absorbs at or near those wavelengths.", "Sunlight (AM1.5G) offers 5.8 mA/cm² above the band gap of 2.53 eV, of which a film 500 nm thick on a mirror, with no reflection at its front, absorbs 5.4. With only the radiative loss of a perfect absorber with that gap, a film's efficiency would be 11.2%.", "The remaining notes are on the crystal's structure and ground state.", "Its volume ends 6% smaller and its cell's a ends 8% shorter than in the measured structure from which it began. The calculation leaves out thermal and zero-point expansion.", "In our tests on crystals of molecules, so narrow a gap in r²SCAN+rVV10 was typically 25 to 40% narrower than HSE06's, which may itself be too narrow."]}, "run_times": {"this_property": ["HSE06 single point with band energies (30 atoms, 36 k-points, bands at 5 k-points): 11 s on 16 vCPUs (AMD EPYC).", "r²SCAN+rVV10 single point with independent-particle optics (30 atoms, 72 k-points, 117 bands, k·p interpolation between the k-points): 12 s on 16 vCPUs (AMD EPYC).", "r²SCAN+rVV10 single point with independent-particle optics (30 atoms, 72 k-points, 1 k-point for the optics, 39 empty bands): 15 s on 16 vCPUs (AMD EPYC).", "Together these used 10 vCPU-minutes."]}}